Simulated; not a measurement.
{"formula": "Ba3Fe2TiO8", "space_group": "Ama2", "property": "refractive index and optical absorption", "method": {"name": "r²SCAN+U by independent particles, moved to HSE06's gap, without excitons, local fields, phonons or spin–orbit coupling", "program": "dft", "known_error": "We have no test on magnets, and in our tests on 54 other crystals with direct gaps over 1.2 eV, it missed the refractive index measured below the gap by 3% on average."}, "notes": ["In a magnet one shift for all transitions is crude, and those within an ion's own shell, which colour many such crystals, are missing.", "The onsets share the error of HSE06's gap. In our tests on 44 magnetic insulators of 3d metals, HSE06 missed the measured gap, mostly an edge of absorption, by 0.7 eV on average, and was usually too wide.", "The remaining notes are on the crystal's structure and ground state.", "In our tests on oxides, the gap in r²SCAN with a U missed measured ones by 0.5 eV on average, and was about as often too wide as too narrow.", "r²SCAN+U can choose the wrong magnetic order, or give one to a crystal that really has none."], "values": {"refractive_index_at_long_wavelengths": 2.14, "electronic_permittivity": 4.56, "refractive_index_at_589_nm": 2.22, "refractive_index_at_589_nm_by_polarisation": {"along a": 2.24, "along b": 2.21, "along c": 2.21}, "birefringence_at_long_wavelengths": 0.026, "birefringence_at_589_nm": 0.034, "abbe_number": 16, "onset_of_direct_absorption_at_1_per_μm_eV": 3.34, "onset_above_band_gap_eV": 0.28, "onset_of_direct_absorption_at_10_per_μm_eV": 3.63, "direct_absorption_at_589_nm_per_μm": 0, "efficiency_of_an_ideal_solar_cell_0.5_μm_thick_by_direct_absorption_percent": 2.0}, "structure": {"cell": {"a": 14.115, "b": 9.911, "c": 5.751}, "sites": [["Ba", "4b", 0.25, -0.0003, 0], ["Ba", "8c", 0.086, 0.1625, 0.4819], ["Fe", "8c", 0.1491, 0.3349, 0.0136], ["Ti", "4a", 0, 0, 0.9953], ["O", "4b", 0.25, 0.2503, 0.2093], ["O", "4b", 0.25, 0.467, 0.9532], ["O", "8c", 0.0772, 0.4093, 0.7295], ["O", "8c", 0.0769, 0.4154, 0.2458], ["O", "8c", 0.0883, 0.1579, 0.9736]], "relaxed_in": "r²SCAN+U (U = 2.5 eV on Fe and 1.4 eV on Ti)", "starting_structure": "a calculated one from the Materials Project"}, "ground_state": {"method": "r²SCAN+U", "program": "dft", "energy_above_hull_meV_per_atom": 29, "magnetic_order": "antiferromagnetic"}, "notes_on_the_results": {"notes": ["Every transition is moved up by 0.99 eV, which makes the least direct gap 3.12 eV, as in HSE06. The band gap in HSE06 is 3.06 eV, and without phonons nothing is absorbed between the two.", "The transition across r²SCAN+U's least direct gap, at Γ, is forbidden or nearly so: its Kane energy 2|p|²/m is under 0.01 eV. The first transition at that point whose mean Kane energy is 1 eV or more lies 1.89 eV higher.", "The polarisations' onsets lie close together: their spread, from where one reaches 1 per μm to where all do, is 0.07 eV.", "Up to 10 eV, the mean ε₂, smoothed by 0.1 eV, has peaks of 1.1 at 3.6 eV, 4.5 at 4.7 eV, 4.5 at 5.5 eV and 4.1 at 8.0 eV.", "Sunlight (AM1.5G) offers 1.6 mA/cm² above the band gap of 3.06 eV, of which a film 500 nm thick on a mirror, with no reflection at its front, absorbs 0.8 by direct transitions. With only the radiative loss of a perfect absorber with that gap, a film's efficiency would be 2.0%."]}, "run_times": {"this_property": ["HSE06 single point (28 atoms, 32 k-points, spin-polarised): 2.2 min on 16 vCPUs (AMD EPYC).", "r²SCAN+U single point with independent-particle optics (28 atoms, 96 k-points, 48-point k-mesh for the optics, 268 bands, k·p interpolation between the k-points, spin-polarised): 2.2 min on 16 vCPUs (AMD EPYC).", "r²SCAN+U single point with independent-particle optics (28 atoms, 96 k-points, 1 k-point for the optics, 101 empty bands, spin-polarised): 2.3 min on 16 vCPUs (AMD EPYC).", "Together these used 1.8 vCPU-hours."]}}